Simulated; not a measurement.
{"formula": "NaPb2IO6", "space_group": "P2_1/c", "property": "lattice thermal conductivity", "of": {"temperature_K": 300}, "method": {"name": "the phonons' Boltzmann equation with three-phonon, four-phonon and isotope scattering, and wave-like tunnelling between branches, on forces from r²SCAN", "program": "The DFT code, phono3py 4.13 and FourPhonon 1.3, with our own scripts for the force constants", "known_error": "In our tests near 300 K, some in PBEsol, crystals that were too anharmonic for this method or had imaginary modes came out at 0.3 to 4 times the measured value."}, "notes": ["The crystal is taken as perfectly ordered, and any mixing of its elements on one kind of site, as in a solid solution, would usually lower the conductivity, and greatly if their masses differ widely.", "Wavevectors q are in the reciprocal axes of the conventional cell.", "The vibrations are calculated without spin–orbit coupling, which can shift them with such heavy atoms.", "The remaining notes are on the crystal's structure and ground state.", "The gap in r²SCAN is typically 20 to 30% too narrow, by our tests.", "With spin–orbit coupling a gap in r²SCAN is usually too narrow, so it needn't be nearer the real one than the gap without."], "caution": "Some of these results are doubtful; see the notes after them.", "values": {"conductivity_W_per_m_K": null}, "structure": {"cell": {"a": 6.023, "b": 5.687, "c": 10.15, "beta": 125.73}, "sites": [["Na", "2a", 0, 0, 0], ["Pb", "4e", 0.2652, 0.0142, 0.7589], ["I", "2d", 0.5, 0, 0.5], ["O", "4e", 0.2077, 0.0363, 0.2796], ["O", "4e", 0.3233, 0.2057, 0.5577], ["O", "4e", 0.3306, 0.7373, 0.5204]], "relaxed_in": "r²SCAN", "starting_structure": "a calculated one from the Materials Project"}, "ground_state": {"method": "r²SCAN", "program": "dft", "energy_above_hull_meV_per_atom": 0, "magnetic_order": "none"}, "notes_on_the_results": {"notes": ["The conductivity isn't settled, since at 300 K the calculated widths of its phonons are on average 9.7% of their frequencies, and we trust this perturbation theory only up to 8%. The fitted force constants give no imaginary phonon.", "The solution itself came to 0.69 W/(m K), as a mean over directions. That and the figures below may be far off, and count as no values. In our tests, crystals that were too anharmonic mostly came out at 0.4 to 0.9 times their measured conductivities, but CuI at 4 times. The force constants were fitted to the forces in 70 randomly displaced supercells, with Born charges found by perturbation theory with r²SCAN.", "By direction, the solution came to 0.62 W/(m K) along a, 0.80 along b and 0.68 along c, and its principal values are 0.58, 0.68 and 0.80. The lowest lies 2° from the normal to b and c.", "The heat capacity is 2.37 MJ/(m³ K). In displacements as large as classical thermal motion's, the cubic forces are 13% of the harmonic ones. The strongest bonds set that figure, which says little of a loosely held atom. Over all the modes, most of which carry little heat, the phonons' widths are on average 9.7% of their frequencies. Four-phonon collisions make 22% of the scattering of those that carry the heat.", "Half of the heat is carried by phonons below 38 cm⁻¹, and nine tenths below 429, in a spectrum that reaches 705 and whose widest gap runs from 485 to 587. Half is carried by free paths of over 2.9 nm, in modes that hold 1.4% of the heat capacity. Half is carried by phonons that are faster than 1.5 km/s, and half by those that live longer than 1.9 ps. These medians follow whichever modes still carry the heat, so more scattering can raise them.", "By frequency, in steps of 50 cm⁻¹ from zero, the shares of the heat are 59, 13, 6, 3, 2, 1, 1, 3, 5 and 2%, with 4% above 500. By branch, counted from the lowest at each wavevector, the first 6 carry 18, 25, 13, 3, 2 and 2%, and the other 54 together 38%.", "These are the 8 modes with the largest shares of the heat on this mesh of 315 wavevectors, each with its number of equivalent wavevectors, its frequency, speed and lifetime, and their joint share: branch 3 at q = (1/7, 0, −1/5), ×2, 28 cm⁻¹, 3.0 km/s, 6.5 ps, 3.1%; branch 2 at q = (0, 1/9, 1/5), ×4, 21 cm⁻¹, 1.9 km/s, 9.4 ps, 2.8%; branch 2 at q = (1/7, 0, −1/5), ×2, 16 cm⁻¹, 1.9 km/s, 12 ps, 2.4%; branch 2 at q = (1/7, 1/9, 0), ×4, 22 cm⁻¹, 1.8 km/s, 8.1 ps, 2.2%; branch 3 at q = (1/7, 0, 0), ×2, 29 cm⁻¹, 2.6 km/s, 5.3 ps, 2.0%; branch 3 at q = (0, 0, 1/5), ×2, 27 cm⁻¹, 3.0 km/s, 4.0 ps, 1.9%; branch 1 at q = (0, 1/9, 1/5), ×4, 18 cm⁻¹, 1.8 km/s, 6.5 ps, 1.9%; branch 2 at q = (1/7, 0, 0), ×2, 18 cm⁻¹, 1.7 km/s, 11 ps, 1.8%. The modes nearest Γ also stand for the longer waves that the mesh misses, so their shares, and those of the lowest frequencies, depend on the mesh. The four-phonon rates are sampled at random, so the lifetime and share of a mode that is scattered mostly that way can be far off.", "It would be 16% higher without four-phonon scattering, the same with one isotope of each element, and 1% lower by relaxation times, which treat every collision as resisting the flow. Tunnelling between modes gives 50% of it, or 0.34 W/(m K), which is left out of the shares of the heat above. Our own correction for the longest sound waves, which phono3py's mesh samples poorly, gives 7% of the conductivity. In grains of 100 nm, whose walls scatter every phonon, it is 0.66 W/(m K), or 96% as much. That includes 0.34 W/(m K) of tunnelling, which was calculated again with the walls' scattering added to the modes' widths. Of the heat in those grains, tunnelling aside, half is carried below 41 cm⁻¹ and nine tenths below 434, and the lowest three branches carry 53%. With tunnelling, the conductivity within such a grain is 0.59 W/(m K) along a, 0.78 along b and 0.66 along c. Tunnelling isn't calculated again for the mean values without four-phonon scattering and with one isotope of each element, but is held at 0.34 W/(m K).", "By the fitted force constants, the lowest optical mode at Γ is 45 cm⁻¹, moving the atoms mostly along b, with 97% of its kinetic energy on Pb; and the lowest mode of the waves that double the cell, at q = (0, 0, 1/2), is 32 cm⁻¹, with 73% of its kinetic energy on Pb and 15% on O. Under 40 cm⁻¹ the fit can be off by tens of cm⁻¹, and can hide a weak instability. A mode can be low because its atoms are heavy, so these shares needn't show which atom is held most loosely.", "At 300 K its phonons are strongly damped. Heat then also shifts their frequencies, which is left out, and can change the value by a third or more.", "A separate calculation of its harmonic spectrum, by frozen waves, found no imaginary mode at its own wavevectors."]}, "run_times": {"this_property": ["Drawing of randomly displaced supercells: 2 s on 4 vCPUs (AMD EPYC).", "r²SCAN single point, 68 runs: from 8 s (60 atoms, 6 k-points) to 33 s (100 atoms, 6 k-points) on 16 vCPUs (AMD EPYC), summing to 17 min.", "r²SCAN single point, 6 runs (60 atoms, 4 k-points): 18 to 21 s each on 4 vCPUs (AMD EPYC), summing to 1.9 min.", "r²SCAN DFPT permittivity and Born charges with their ground state (20 atoms, 36 k-points, further k-points of its own for the field's response): 20 s on 16 vCPUs (AMD EPYC).", "phono3py and FourPhonon, phonon Boltzmann transport with three-phonon scattering and randomly sampled four-phonon processes, after a fit of force constants to given forces (20 atoms, 315 three-phonon q-points): 4.5 min on 16 vCPUs (AMD EPYC).", "Together these used 6.0 vCPU-hours."]}}